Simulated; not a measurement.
{"formula": "Rb2Cr2GeSe6", "space_group": "C2/m", "property": "magnetic ground state among collinear orders", "method": {"name": "r²SCAN+rVV10", "program": "dft", "known_error": "On insulators without a U in our tests, it told rightly whether a magnet has a net moment or is an antiferromagnet in 124 of 135, missed measured ordered moments by 0.4 μB on average, and gave an order to 9 of 22 that really have none. Its competing phases and elements may have used any of our builds. Put on one zero, their energies agreed within 0.13 meV per atom in nine of ten, but about one magnetic run in fifty ended in another state."}, "notes": ["The moments are spins alone, and a site's is that within a sphere whose radius is about 0.4 of its atom's shortest bond.", "A label such as Se1 counts that element's sites, in the structure's order.", "Without a U, the gap in r²SCAN+rVV10 of a compound with moments on an open d shell can be several times too narrow."], "caution": "Some of these results are doubtful; see the notes after them.", "structure": {"cell": {"a": 6.408, "b": 11.185, "c": 8.296, "beta": 105.34}, "sites": [["Rb", "4g", 0, 0.1666, 0], ["Cr", "4h", 0, 0.3321, 0.5], ["Ge", "2c", 0, 0, 0.5], ["Se", "4i", 0.279, 0, 0.3278], ["Se", "8j", 0.2277, 0.1662, 0.6738]], "relaxed_in": "r²SCAN+rVV10", "starting_structure": "a calculated one from the Alexandria database"}, "values": {"magnetic_order": "antiferromagnetic", "kind_of_order_is_decided_in_this_method": true, "net_moment_μB_per_formula_unit": 0.0, "site_moments_μB": {"Cr": [2.86, -2.86], "Se1": [0.08, -0.08], "Se2": [0.08, -0.08, 0.0]}, "list_of_orders": [{"order": "the ground state's order (spins opposed in half of the Cr–Cr pairs at 3.70 Å, none at 3.75 Å and half at 8.27 Å)", "energy_meV_per_magnetic_atom": -11.0}, {"order": "spins opposed in none of the Cr–Cr pairs at 3.70 Å, all at 3.75 Å and all at 8.27 Å", "energy_meV_per_magnetic_atom": -11.0}, {"order": "spins opposed in none of the Cr–Cr pairs at 3.70 Å, all at 3.75 Å and none at 8.27 Å", "energy_meV_per_magnetic_atom": -10.9}, {"order": "parallel spins", "energy_meV_per_magnetic_atom": 0}, {"order": "spins opposed in all of the Cr–Cr pairs at 3.70 Å, none at 3.75 Å and none at 8.27 Å", "energy_meV_per_magnetic_atom": 3.8}]}, "ground_state": {"method": "r²SCAN+rVV10", "program": "dft", "energy_above_hull_meV_per_atom": 58}, "notes_on_the_results": {"notes": ["By their coarse meshes of k-points, the list's energies can be several meV off.", "Spins are opposed in half of the Cr–Cr pairs at 3.69 Å and in none at 3.76 Å. The spins form (110) layers 1.8 to 3.6 Å apart, two up and two down.", "This is the lowest state found from 11 collinear starts. The list's distances and energies, per Cr, are from rougher runs with fewer k-points, on the structure relaxed from parallel spins. With the two compared states relaxed and with the full k-points, this state lies 12.8 meV per Cr below parallel spins. The list leaves out further states, from 0.0 up.", "In its magnetic order, a distortion strains the crystal by up to 0.3% and shifts atoms by up to 0.01 Å, which is averaged out in the structure that is given."]}}